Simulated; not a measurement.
{"series": "On surfaces of AlF₃, HCOOH hands one HCOO to a metal atom, and leaves with one of the surface's halogen atoms", "what_changes": "the face or the site", "about": "These values are gathered from the members' own records, and the series may have further members that aren't given here. A pair of members is compared in the methods that have both. The methods disagree on it if two put it in opposite orders, each by more than any stated margin, and it's otherwise too close to tell if one is within that margin. Signs are counted likewise. A percentage is null where the mean size is within the margin. Agreement between methods doesn't show that they're right.", "quantities": [{"quantity": "the adsorption energy, in eV", "methods_and_checks": ["A model of a step in thermal atomic layer etching. Materials and reagents are varied systematically, so this pair needn't be a known or workable etch. A star marks what is bound to the surface. Each gas is the one written molecule, though some would condense or form dimers, as those of Al and Ga do strongly. Plane-wave PAW DFT on slabs in the DFT code, with no zero-point terms. A learned potential proposed the structures, r²SCAN+rVV10 converged them, and any other method is a single point on those. This sort missed our check against the temperatures at which chlorosilanes begin to exchange Cl for F on fluoride powders, which tests only an order. Over 14 cases, the path's highest point over the free reagent in r²SCAN+rVV10 put 16 of 22 like pairs (73%) in the measured order, where the mark was 75% and chance gives 50%. No other reagent or sort of surface was tested. Si(CH₃)₄, which doesn't react, lay above SiCl₄ on 5 of the 5 fluorides that have both values, where the mark was 5 of 6. No single step's measured barrier was found. RPBE has no dispersion term, so can put a state that dispersion binds, as it does a large adsorbed molecule, far too high. The methods' agreement is therefore also counted without it. A search with twice the effort and another seed led DFT to a highest saddle or a product over 0.1 eV lower in 8 of 28 repeated cases (by up to 1.19 eV), and to another sort of outcome in 3. On bare oxides alone, it found a lower one in 4 of 7. "], "members": [{"member": "α-AlF₃(01-12) at its fivefold site", "note": "F* + HCOOH → HCOO* + HF. Its own record lists a doubt.", "r²SCAN+rVV10": -2.17, "HSE06-D3(BJ)": -2.02, "rev-vdW-DF2": -1.89, "RPBE": -1.16, "ωB97M-V": -2.1}, {"member": "α-AlF₃(01-12) at its sixfold site", "note": "F* + HCOOH → HCOO* + HF.", "r²SCAN+rVV10": -2.17, "HSE06-D3(BJ)": -2.02, "rev-vdW-DF2": -1.89, "RPBE": -1.16, "ωB97M-V": -2.1}, {"member": "α-AlF₃(01-12) with one added AlF₃ unit", "note": "F* + HCOOH → HCOO* + HF. Its own record lists a doubt.", "r²SCAN+rVV10": -2.16, "HSE06-D3(BJ)": -2.01, "rev-vdW-DF2": -1.88, "RPBE": -1.15, "ωB97M-V": -2.09}], "agreement": {"margin": 0.03, "all methods but RPBE": {"on_each_member's_sign": {"agree": 3, "disagree": 0}, "on_each_pair's_order": {"agree": 0, "disagree": 0, "too_close_to_tell": 3}}, "all methods": {"on_each_member's_sign": {"agree": 3, "disagree": 0}, "on_each_pair's_order": {"agree": 0, "disagree": 0, "too_close_to_tell": 3}}, "HSE06-D3(BJ) against r²SCAN+rVV10": {"on_each_member's_sign": {"agree": 3, "disagree": 0}, "on_each_pair's_order": {"agree": 0, "disagree": 0, "too_close_to_tell": 3}, "mean_difference": 0.15, "mean_absolute_difference_as_percent_of_the_mean_size": 6.9, "mean_absolute_difference_in_changes_between_members_as_percent_of_their_mean_size": null}, "rev-vdW-DF2 against r²SCAN+rVV10": {"on_each_member's_sign": {"agree": 3, "disagree": 0}, "on_each_pair's_order": {"agree": 0, "disagree": 0, "too_close_to_tell": 3}, "mean_difference": 0.28, "mean_absolute_difference_as_percent_of_the_mean_size": 12.9, "mean_absolute_difference_in_changes_between_members_as_percent_of_their_mean_size": null}, "ωB97M-V against r²SCAN+rVV10": {"on_each_member's_sign": {"agree": 3, "disagree": 0}, "on_each_pair's_order": {"agree": 0, "disagree": 0, "too_close_to_tell": 3}, "mean_difference": 0.07, "mean_absolute_difference_as_percent_of_the_mean_size": 3.2, "mean_absolute_difference_in_changes_between_members_as_percent_of_their_mean_size": null}, "RPBE against r²SCAN+rVV10": {"on_each_member's_sign": {"agree": 3, "disagree": 0}, "on_each_pair's_order": {"agree": 0, "disagree": 0, "too_close_to_tell": 3}, "mean_difference": 1.01, "mean_absolute_difference_as_percent_of_the_mean_size": 46.6, "mean_absolute_difference_in_changes_between_members_as_percent_of_their_mean_size": null}}}, {"quantity": "the reaction energy, in eV", "methods_and_checks": ["A model of a step in thermal atomic layer etching. Materials and reagents are varied systematically, so this pair needn't be a known or workable etch. A star marks what is bound to the surface. Each gas is the one written molecule, though some would condense or form dimers, as those of Al and Ga do strongly. Plane-wave PAW DFT on slabs in the DFT code, with no zero-point terms. A learned potential proposed the structures, r²SCAN+rVV10 converged them, and any other method is a single point on those. This sort missed our check against the temperatures at which chlorosilanes begin to exchange Cl for F on fluoride powders, which tests only an order. Over 14 cases, the path's highest point over the free reagent in r²SCAN+rVV10 put 16 of 22 like pairs (73%) in the measured order, where the mark was 75% and chance gives 50%. No other reagent or sort of surface was tested. Si(CH₃)₄, which doesn't react, lay above SiCl₄ on 5 of the 5 fluorides that have both values, where the mark was 5 of 6. No single step's measured barrier was found. RPBE has no dispersion term, so can put a state that dispersion binds, as it does a large adsorbed molecule, far too high. The methods' agreement is therefore also counted without it. A search with twice the effort and another seed led DFT to a highest saddle or a product over 0.1 eV lower in 8 of 28 repeated cases (by up to 1.19 eV), and to another sort of outcome in 3. On bare oxides alone, it found a lower one in 4 of 7. "], "members": [{"member": "α-AlF₃(01-12) at its fivefold site", "note": "F* + HCOOH → HCOO* + HF. Its own record lists a doubt.", "r²SCAN+rVV10": -1.12, "HSE06-D3(BJ)": -1.06, "rev-vdW-DF2": -0.97, "RPBE": -0.49, "ωB97M-V": -1.13}, {"member": "α-AlF₃(01-12) at its sixfold site", "note": "F* + HCOOH → HCOO* + HF.", "r²SCAN+rVV10": -1.12, "HSE06-D3(BJ)": -1.06, "rev-vdW-DF2": -0.97, "RPBE": -0.48, "ωB97M-V": -1.13}, {"member": "α-AlF₃(01-12) with one added AlF₃ unit", "note": "F* + HCOOH → HCOO* + HF. The surface after is in the lowest form that was found with the ligand on that atom, and not the path's own. In that form the metal atom has moved by 4.6 Å, and the value includes that. Its own record lists a doubt.", "r²SCAN+rVV10": -0.57, "rev-vdW-DF2": -0.57, "RPBE": -0.27, "HSE06-D3(BJ)": -0.58, "ωB97M-V": -0.63}], "agreement": {"margin": 0.03, "all methods but RPBE": {"on_each_member's_sign": {"agree": 3, "disagree": 0}, "on_each_pair's_order": {"agree": 2, "disagree": 0, "too_close_to_tell": 1}}, "all methods": {"on_each_member's_sign": {"agree": 3, "disagree": 0}, "on_each_pair's_order": {"agree": 2, "disagree": 0, "too_close_to_tell": 1}}, "HSE06-D3(BJ) against r²SCAN+rVV10": {"on_each_member's_sign": {"agree": 3, "disagree": 0}, "on_each_pair's_order": {"agree": 2, "disagree": 0, "too_close_to_tell": 1}, "mean_difference": 0.0367, "mean_absolute_difference_as_percent_of_the_mean_size": 4.6, "mean_absolute_difference_in_changes_between_members_as_percent_of_their_mean_size": 12.7}, "rev-vdW-DF2 against r²SCAN+rVV10": {"on_each_member's_sign": {"agree": 3, "disagree": 0}, "on_each_pair's_order": {"agree": 2, "disagree": 0, "too_close_to_tell": 1}, "mean_difference": 0.1, "mean_absolute_difference_as_percent_of_the_mean_size": 10.7, "mean_absolute_difference_in_changes_between_members_as_percent_of_their_mean_size": 27.3}, "ωB97M-V against r²SCAN+rVV10": {"on_each_member's_sign": {"agree": 3, "disagree": 0}, "on_each_pair's_order": {"agree": 2, "disagree": 0, "too_close_to_tell": 1}, "mean_difference": -0.0267, "mean_absolute_difference_as_percent_of_the_mean_size": 2.8, "mean_absolute_difference_in_changes_between_members_as_percent_of_their_mean_size": 9.1}, "RPBE against r²SCAN+rVV10": {"on_each_member's_sign": {"agree": 3, "disagree": 0}, "on_each_pair's_order": {"agree": 2, "disagree": 0, "too_close_to_tell": 1}, "mean_difference": 0.523, "mean_absolute_difference_as_percent_of_the_mean_size": 55.9, "mean_absolute_difference_in_changes_between_members_as_percent_of_their_mean_size": 61.8}}}]}